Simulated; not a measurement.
{"formula": "Sc2Ni3P4", "space_group": "P-4m2", "property": "relaxed structure and formation energy", "method": {"name": "r²SCAN", "program": "dft", "known_error": "On compounds other than oxides and halides in our tests, it missed measured formation enthalpies by 0.06 eV per atom and volumes by 1.6% on average. Its competing phases and elements may have used any of our builds. Put on one zero, their energies agreed within 0.13 meV per atom in nine of ten, but about one magnetic run in fifty ended in another state."}, "notes": ["A learned potential took the relaxation's first steps, and DFT finished it. No distortion of lower symmetry was looked for, except any that an order of spins or orbitals brings, so the crystal may be unstable against one.", "The hull is built from a list of measured and predicted phases of these elements, in the same method. Most of those were relaxed by a learned potential and then loosely by DFT, which in a few left the potential's cell as it was.", "In our tests the cohesive energies of 22 transition metals missed by 0.4 eV per atom on average, and a compound carries its elements' errors in proportion.", "The states at the Fermi level are averaged over about 0.1 eV.", "A label such as Ni1 counts that element's sites, in the structure's order.", "The formation energy is relative to hcp Sc (ferromagnetic in r²SCAN, unlike the real metal; the moments lower that metal by about 40 meV per Sc atom), ferromagnetic fcc Ni and black P (measured enthalpies usually start from red P or else from white P, which lies higher).", "Our list of phases has no other structure of this formula, so none was compared."], "values": {"formation_energy_eV_per_atom": -1.042, "energy_above_hull_meV_per_atom": 11, "cohesive_energy_eV_per_atom": 4.99, "band_gap_eV": 0.0, "states_at_fermi_level_per_eV_per_atom": 0.31, "unenhanced_sommerfeld_coefficient_mJ_per_K2_per_mol_of_atoms": 0.73, "density_g_per_cm3": 5.18, "volume_Å3_per_atom": 13.89, "magnetic_order": "none", "dimensions_of_bonding": 3, "is_polar": false, "nearest_neighbours_Å": {"Ni–P": 2.18, "P–P": 2.2, "Sc–P": 2.82}, "neighbours": {"Sc": "8 P (4 at 2.82 and 4 at 2.86 Å), 6 Ni (2 at 2.87 and 4 at 3.01 Å) and 4 Sc at 3.70 Å [1 more P at 3.35 Å]", "Ni1": "4 P at 2.22 Å, 4 Ni at 2.61 Å and 4 Sc at 3.01 Å [NiP₄ tetrahedron]", "Ni2": "4 P at 2.22 Å, 4 Ni at 2.61 Å and 4 Sc at 3.01 Å [NiP₄ tetrahedron]", "Ni3": "4 P at 2.18 Å and 4 Sc at 2.87 Å [NiP₄ tetrahedron, angles 106 to 116°]", "P1": "2 Ni at 2.18 Å, 1 P at 2.20 Å and 4 Sc at 2.82 Å", "P2": "1 P at 2.20 Å, 4 Ni at 2.22 Å and 4 Sc at 2.86 Å"}, "lowest_mixture_of_other_formulas": [{"formula": "Sc2Ni12P7", "space_group": "P-6", "share_of_atoms": 0.491, "formation_energy_eV_per_atom": -0.796, "structure_is_from": "the Materials Project"}, {"formula": "ScP", "space_group": "Fm-3m", "share_of_atoms": 0.351, "formation_energy_eV_per_atom": -1.693, "structure_is_from": "the Materials Project"}, {"formula": "NiP2", "space_group": "Pnnm", "share_of_atoms": 0.158, "formation_energy_eV_per_atom": -0.436, "structure_is_by_analogy": true}], "energy_above_that_mixture_meV_per_atom": 11}, "structure": {"cell": {"a": 3.696, "c": 9.156}, "sites": [["Sc", "2g", 0, 0.5, 0.2598], ["Ni", "1a", 0, 0, 0], ["Ni", "1b", 0.5, 0.5, 0], ["Ni", "1c", 0.5, 0.5, 0.5], ["P", "2g", 0, 0.5, 0.6258], ["P", "2g", 0, 0.5, 0.8664]], "relaxed_in": "r²SCAN", "before_relaxation": {"source": "a calculated one, made by putting other elements into a structure from the Materials Project or the Crystallography Open Database and relaxing it with the learned potential PET-OMat", "space_group": "P-4m2", "cell": {"a": 3.692, "c": 9.298}, "sites": [["Sc", "2g", 0, 0.5, 0.2567], ["Ni", "1a", 0, 0, 0], ["Ni", "1b", 0.5, 0.5, 0], ["Ni", "1c", 0.5, 0.5, 0.5], ["P", "2g", 0, 0.5, 0.6266], ["P", "2g", 0, 0.5, 0.865]]}}, "notes_on_the_results": {"notes": ["Through its 8 P, Sc shares faces with 4 Sc, edges with 4 Sc and 6 Ni, and corners with 12 Ni. Through their 4 P, Ni1 and Ni2 each share edges with 4 Sc and 4 Ni, and corners with 8 Sc and 4 Ni (Ni–P–Ni 113°). Through its 4 P, Ni3 shares edges with 4 Sc, and corners with 8 Sc and 4 Ni (Ni–P–Ni 116°).", "The NiP₂ in the mixture lies 20 meV per atom below a measured form, which is in space group C2/c (COD 1526196).", "No lower state came from starting with parallel or opposed spins."]}, "run_times": {"relaxation_and_ground_state": ["The learned potential PET-OMat, first guess at the structure, which DFT may not use (9 atoms): 14 s on 4 vCPUs (AMD EPYC).", "r²SCAN single point, 9 runs: from 7 s (9 atoms, 256 k-points, light settings) to 62 s (18 atoms, 128 k-points, spin-polarised, light settings) on 4 vCPUs, summing to 3.1 min.", "r²SCAN single point (18 atoms, 128 k-points, spin-polarised, light settings): 24 s on 16 vCPUs (AMD EPYC).", "r²SCAN relaxation (9 atoms, 294 k-points, 5 steps): 13 s on 4 vCPUs (Intel Xeon 6975P-C).", "r²SCAN single point with band energies (9 atoms, 384 k-points, bands at 178 k-points): 36 s on 4 vCPUs (Intel Xeon Platinum 8259CL).", "Together these used 23 vCPU-minutes."]}}